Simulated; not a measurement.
{"material": "amorphous SiO₂/largely crystalline HfO₂ with an oxide layer of 75% Y and 25% Nb", "family": "dipole layers between amorphous silica and largely crystalline hafnia", "design": {"dopant": "Nb", "codopant": "Y", "share": 75}, "added_cations_1e14_per_cm2": {"Nb": 1.81, "Y": 5.44}, "method": "Learned potentials made this structure. NEP89 quenched the two films, and PET-MAD relaxed them, and then, with every mass set to 25 u, melted the middle of the stack at 5000 K, held it at 3200 K for 4.5 ps, cooled it to 1400 K in 9 ps and then to 100 K, and relaxed it. r²SCAN at 500 eV (PAW, Γ point, dipole correction) then relaxed it for up to 12 steps, towards 0.12 eV/Å. Atoms tagged 0 stayed where the potentials put them, and those tagged 2 moved as one body. The undoped stacks' and crystalline oxides' values were calculated beforehand in the DFT code, with the same PAW files. A threshold shift is the vacuum step of a blank, which is the same stack with a layer of HfO₂, less this stack's.", "check_against_measurements": "This method missed its check: for six elements, differences between mean shifts were 0.32 V off, where 0.25 was allowed and predicting no change gives 0.44. That supports a large change's direction, and not its size. The other quantities are unchecked. No measured shift was compared for Nb. Measured with Y alone, in other stacks: −0.14 V for 0.1 nm of its oxide, and −0.22 V for 0.7 nm (Zheng et al., IEEE Transactions on Electron Devices, 2022).", "limits": "There is no silicon channel, gate metal or fixed charge, and the layer was put at the interface by hand. The potentials have no explicit long-range electrostatics. PET-MAD's energies favour large dipoles more than r²SCAN's do, so it probably exaggerates differences between layers. The slab's free faces can set its gap. The melt's height is fixed by an assumed volume for each oxide, which the added thickness mostly repeats.", "note": "This is one small glass. Its step scatters from glass to glass by 0.6 to 1.2 V, depending on the layer, so only the mean of many is a prediction. A state's shares are as the DFT code divides it among the atoms, and another division would give other shares.", "zero_of_the_shifts": "The blank only adds HfO₂ to HfO₂, which should shift nothing, yet its vacuum step lies 0.26 ± 0.05 V from that of the stack with no layer, for an unknown cause. So the zero of these shifts is unsure by about that much, and those from the blank were mostly more negative than the measured ones.", "threshold_shift_of_all_cells_V": {"mean": -0.374, "standard_error": 0.071, "cells": 128, "mean_from_the_stack_with_no_layer": -0.109}, "r2SCAN": {"vacuum_step_hafnia_less_silica_eV": -0.422, "slab_gap_eV": 3.321, "highest_filled_state_shares": {"O": 0.95, "Si": 0.0, "Hf": 0.05, "Y": 0.0, "Nb": 0.0}, "lowest_empty_state_shares": {"O": 0.34, "Si": 0.01, "Hf": 0.02, "Y": 0.03, "Nb": 0.61}, "threshold_shift_V": -0.546, "largest_force_left_eV_per_angstrom": 0.085, "dopants": {"Nb": {"effective_coordination_number": 4.27, "oxygen_bond_angstrom": 1.914, "share_of_its_oxygens_on_Si": 0.2, "share_of_its_oxygens_on_Hf": 0.5}, "Y": {"effective_coordination_number": 4.96, "oxygen_bond_angstrom": 2.242, "share_of_its_oxygens_on_Si": 0.26, "share_of_its_oxygens_on_Hf": 0.59}}, "Si_O_Si_bridges": 45, "oxygens_on_one_Si": 6, "O_O_bonds": 0}, "structure_from_the_learned_potentials": {"cell_angstrom": [10.5, 10.5, 30.0], "elements": "O O O Si O O Si O O Si Si Si O O Si Si O Si O Si O Si Si Si O O Si O Si O O O Si Si O O Si O O Si O O Si O O O O O O O O O O Si O Si Si O O Si O O O O O O O O Si O O O O Hf Hf O O O O O O O O Hf Hf O O Hf O O O Hf O O O O Hf Hf O O O O Hf O Hf O O O Hf O Hf Hf O O O O O Hf Hf Hf O O O Hf Hf O O Hf O Hf O O O Hf O Hf O O O O Hf O Hf O Y O O O O O O O O Y Y Nb Nb Y O Y Y O O O O O", "tags": "0110111100111100010000100000110111010111101111010000110011100111100010102121122122212112121111111122221112222122121112211221221112222211211222111111111111111111111111", "positions_angstrom": [[9.99, 1.163, 5.606], [7.22, 1.121, 11.207], [4.538, 8.377, 13.647], [6.334, 0.602, 7.396], [10.377, 8.213, 9.503], [8.127, 5.604, 12.718], [9.642, 6.121, 12.934], [0.545, 9.56, 11.518], [8.33, 4.993, 8.098], [7.31, 4.896, 9.362], [0.022, 1.843, 9.525], [4.27, 8.69, 10.048], [8.393, 9.294, 10.81], [10.366, 3.081, 10.545], [10.016, 8.405, 7.986], [2.273, 7.023, 7.216], [2.165, 5.665, 6.318], [7.021, 6.258, 11.79], [5.89, 4.426, 8.682], [10.462, 2.546, 6.395], [2.137, 4.033, 8.387], [7.879, 7.685, 6.172], [4.584, 4.237, 11.804], [8.198, 4.75, 6.482], [9.816, 9.944, 7.486], [5.176, 10.099, 6.844], [4.969, 8.501, 7.066], [7.59, 0.715, 6.377], [6.892, 2.662, 11.516], [7.342, 6.276, 10.191], [8.616, 7.689, 7.61], [5.284, 2.852, 11.351], [0.737, 4.001, 11.543], [9.864, 8.6, 10.964], [2.608, 6.528, 8.741], [7.61, 3.698, 10.461], [9.007, 10.452, 6.16], [10.457, 4.717, 12.744], [3.651, 4.672, 10.567], [7.904, 0.176, 10.104], [2.477, 0.497, 12.317], [3.49, 7.952, 6.621], [5.194, 8.316, 12.178], [9.818, 7.239, 11.777], [9.268, 0.893, 9.713], [2.336, 1.699, 14.615], [8.546, 9.016, 5.409], [9.986, 6.766, 14.31], [6.987, 0.029, 8.761], [0.841, 7.789, 7.265], [8.214, 6.169, 5.639], [1.482, 3.083, 6.034], [4.223, 7.451, 11.134], [1.648, 1.727, 13.131], [6.249, 7.796, 6.328], [5.566, 3.624, 7.283], [2.463, 5.132, 9.565], [6.683, 7.732, 12.344], [1.375, 1.046, 9.931], [2.477, 4.132, 6.802], [10.492, 2.224, 7.978], [7.244, 2.865, 13.101], [5.214, 9.587, 11.118], [2.846, 9.466, 10.019], [5.679, 5.412, 11.98], [5.664, 2.043, 7.596], [4.088, 3.887, 6.655], [4.992, 8.235, 8.654], [1.822, 10.358, 10.926], [6.736, 4.058, 6.235], [1.237, 5.22, 10.6], [9.41, 3.754, 6.052], [3.534, 0.433, 22.577], [8.774, 0.447, 20.477], [2.122, 5.69, 23.062], [10.178, 0.971, 16.402], [2.11, 9.2, 20.965], [8.742, 2.192, 24.542], [8.744, 9.187, 24.543], [6.265, 7.695, 19.55], [1.006, 0.441, 22.777], [6.258, 3.942, 22.777], [0.684, 9.191, 24.589], [7.653, 4.762, 16.587], [10.038, 0.44, 24.169], [0.072, 1.52, 13.206], [6.418, 4.875, 18.152], [2.122, 9.19, 23.063], [3.068, 4.167, 18.236], [8.743, 5.692, 24.544], [1.744, 9.235, 18.455], [10.324, 5.064, 18.292], [0.459, 3.64, 16.863], [1.863, 1.336, 17.906], [1.973, 5.854, 20.875], [3.88, 9.89, 16.629], [4.999, 6.862, 20.831], [2.558, 4.016, 20.203], [8.786, 7.435, 22.585], [3.492, 9.188, 24.535], [8.786, 0.436, 22.586], [0.684, 2.191, 24.59], [4.902, 8.876, 18.023], [4.589, 5.039, 20.148], [1.312, 10.152, 16.768], [6.258, 0.443, 22.777], [3.533, 3.937, 22.579], [1.005, 3.94, 22.774], [4.786, 7.44, 24.164], [8.752, 3.496, 18.198], [7.374, 9.191, 23.07], [2.12, 2.191, 23.062], [7.698, 9.315, 20.962], [5.932, 2.19, 24.59], [6.865, 9.188, 17.401], [4.667, 3.933, 16.09], [0.7, 3.631, 19.48], [4.785, 0.439, 24.162], [10.038, 3.94, 24.168], [10.36, 2.08, 18.185], [2.541, 2.133, 20.839], [1.007, 7.44, 22.776], [6.259, 7.442, 22.779], [1.439, 7.672, 19.792], [4.786, 3.94, 24.163], [5.932, 5.69, 24.591], [7.446, 2.942, 15.704], [4.524, 5.513, 18.084], [7.674, 2.042, 20.858], [7.372, 2.191, 23.069], [3.491, 2.188, 24.533], [3.493, 5.692, 24.534], [0.686, 5.689, 24.589], [10.038, 7.439, 24.168], [5.178, 1.513, 14.597], [8.255, 7.423, 20.413], [3.535, 7.436, 22.578], [6.931, 5.871, 21.076], [0.134, 0.906, 19.909], [8.783, 3.939, 22.586], [7.373, 5.691, 23.071], [5.932, 9.192, 24.59], [2.448, 0.341, 19.806], [8.56, 0.677, 18.4], [7.545, 4.041, 19.997], [1.152, 6.529, 18.1], [9.052, 5.673, 19.725], [10.034, 8.9, 16.829], [6.503, 5.319, 15.062], [10.025, 8.183, 19.956], [1.911, 3.096, 12.248], [2.479, 5.631, 15.426], [4.257, 10.23, 19.337], [0.791, 7.081, 15.859], [4.476, 6.233, 14.78], [5.76, 3.206, 14.68], [8.468, 9.968, 16.871], [8.896, 1.753, 14.449], [4.284, 4.106, 13.429], [2.441, 3.509, 16.093], [3.712, 10.254, 14.57], [4.741, 7.042, 16.798], [1.808, 9.068, 15.208], [9.24, 5.882, 16.769], [8.001, 10.474, 15.174], [3.783, 7.322, 19.222]]}, "structure_after_r2SCAN": {"cell_angstrom": [10.5, 10.5, 30.0], "elements": "O O O Si O O Si O O Si Si Si O O Si Si O Si O Si O Si Si Si O O Si O Si O O O Si Si O O Si O O Si O O Si O O O O O O O O O O Si O Si Si O O Si O O O O O O O O Si O O O O Hf Hf O O O O O O O O Hf Hf O O Hf O O O Hf O O O O Hf Hf O O O O Hf O Hf O O O Hf O Hf Hf O O O O O Hf Hf Hf O O O Hf Hf O O Hf O Hf O O O Hf O Hf O O O O Hf O Hf O Y O O O O O O O O Y Y Nb Nb Y O Y Y O O O O O", "tags": "0110111100111100010000100000110111010111101111010000110011100111100010102121122122212112121111111122221112222122121112211221221112222211211222111111111111111111111111", "positions_angstrom": [[9.99, 1.163, 5.606], [7.141, 1.145, 11.212], [4.445, 8.523, 13.591], [6.334, 0.602, 7.396], [10.361, 8.248, 9.504], [8.04, 5.657, 12.766], [9.568, 6.149, 12.908], [0.514, 9.535, 11.537], [8.33, 4.993, 8.098], [7.31, 4.896, 9.362], [-0.027, 1.856, 9.526], [4.229, 8.714, 10.026], [8.361, 9.324, 10.828], [10.312, 3.124, 10.497], [10.016, 8.405, 7.986], [2.273, 7.023, 7.216], [2.165, 5.665, 6.318], [6.975, 6.282, 11.768], [5.89, 4.426, 8.682], [10.462, 2.546, 6.395], [2.137, 4.033, 8.387], [7.879, 7.685, 6.172], [4.519, 4.275, 11.753], [8.198, 4.75, 6.482], [9.816, 9.944, 7.486], [5.176, 10.099, 6.844], [4.969, 8.501, 7.066], [7.59, 0.715, 6.377], [6.779, 2.689, 11.495], [7.388, 6.283, 10.183], [8.616, 7.689, 7.61], [5.171, 2.859, 11.312], [0.659, 4.032, 11.518], [9.818, 8.608, 10.96], [2.608, 6.528, 8.741], [7.567, 3.68, 10.444], [9.007, 10.452, 6.16], [10.339, 4.72, 12.71], [3.578, 4.7, 10.537], [7.857, 0.203, 10.128], [2.356, 0.555, 12.342], [3.49, 7.952, 6.621], [5.141, 8.388, 12.151], [9.737, 7.217, 11.71], [9.208, 0.93, 9.718], [2.066, 1.759, 14.654], [8.546, 9.016, 5.409], [9.971, 6.831, 14.24], [6.987, 0.029, 8.761], [0.841, 7.789, 7.265], [8.214, 6.169, 5.639], [1.482, 3.083, 6.034], [4.163, 7.498, 11.132], [1.468, 1.773, 13.13], [6.249, 7.796, 6.328], [5.566, 3.624, 7.283], [2.4, 5.144, 9.556], [6.6, 7.748, 12.325], [1.31, 1.05, 9.946], [2.477, 4.132, 6.802], [10.492, 2.224, 7.978], [7.081, 2.977, 13.063], [5.193, 9.622, 11.053], [2.804, 9.496, 10.02], [5.664, 5.395, 11.82], [5.664, 2.043, 7.596], [4.088, 3.887, 6.655], [4.992, 8.235, 8.654], [1.766, 10.37, 10.941], [6.736, 4.058, 6.235], [1.166, 5.254, 10.58], [9.41, 3.754, 6.052], [3.168, 0.877, 22.433], [8.442, 0.872, 20.336], [1.756, 6.134, 22.918], [9.922, 1.326, 16.284], [1.778, 9.635, 20.821], [8.376, 2.635, 24.398], [8.378, 9.631, 24.399], [5.93, 8.13, 19.436], [0.64, 0.884, 22.633], [5.892, 4.385, 22.633], [0.319, 9.635, 24.445], [7.372, 5.057, 16.535], [9.672, 0.883, 24.025], [-0.106, 1.576, 13.117], [6.112, 5.254, 18.079], [1.757, 9.634, 22.918], [2.785, 4.507, 18.167], [8.377, 6.135, 24.4], [1.439, 9.676, 18.308], [10.018, 5.464, 18.184], [0.161, 4.014, 16.746], [1.605, 1.76, 17.755], [1.62, 6.297, 20.742], [3.616, 10.242, 16.55], [4.658, 7.312, 20.716], [2.233, 4.438, 20.118], [8.42, 7.878, 22.44], [3.126, 9.631, 24.391], [8.42, 0.879, 22.442], [0.318, 2.635, 24.446], [4.656, 9.244, 17.938], [4.236, 5.489, 20.055], [1.116, 10.55, 16.564], [5.892, 0.886, 22.632], [3.167, 4.381, 22.435], [0.639, 4.384, 22.63], [4.42, 7.884, 24.02], [8.457, 3.874, 18.119], [7.008, 9.635, 22.926], [1.755, 2.635, 22.918], [7.361, 9.745, 20.821], [5.566, 2.634, 24.446], [6.644, 9.515, 17.277], [4.432, 4.113, 16.04], [0.394, 4.034, 19.358], [4.419, 0.883, 24.018], [9.672, 4.383, 24.024], [10.059, 2.456, 18.071], [2.219, 2.548, 20.706], [0.642, 7.883, 22.632], [5.893, 7.885, 22.635], [1.124, 8.113, 19.651], [4.42, 4.383, 24.019], [5.567, 6.133, 24.447], [7.243, 3.214, 15.649], [4.212, 5.888, 18.008], [7.332, 2.457, 20.722], [7.007, 2.635, 22.925], [3.125, 2.632, 24.388], [3.127, 6.135, 24.39], [0.32, 6.133, 24.444], [9.672, 7.883, 24.024], [4.956, 1.709, 14.549], [7.946, 7.858, 20.278], [3.169, 7.879, 22.433], [6.592, 6.317, 20.933], [-0.182, 1.333, 19.798], [8.417, 4.382, 22.442], [7.007, 6.134, 22.927], [5.566, 9.636, 24.446], [2.173, 0.76, 19.665], [8.28, 1.041, 18.254], [7.264, 4.466, 19.923], [0.873, 6.906, 18.002], [8.768, 6.093, 19.633], [9.837, 9.264, 16.628], [6.235, 5.537, 14.971], [9.699, 8.633, 19.793], [1.808, 3.128, 12.254], [2.313, 5.857, 15.463], [3.978, 10.625, 19.22], [0.673, 7.41, 15.795], [4.256, 6.439, 14.726], [5.54, 3.399, 14.674], [8.248, 10.295, 16.742], [8.73, 2.048, 14.364], [4.155, 4.268, 13.349], [2.184, 3.694, 16.139], [3.59, 10.414, 14.479], [4.497, 7.387, 16.698], [1.651, 9.313, 15.101], [8.901, 6.241, 16.682], [7.774, 10.788, 15.045], [3.463, 7.755, 19.088]]}, "run_times": ["melt and quench of 2 cells with the learned potential PET-MAD, 64 runs (166 atoms): 2,129 to 5,341 s each on 4 vCPUs (AMD EPYC, Intel Xeon).", "r²SCAN relaxation, 128 runs (166 atoms): 112 to 781 s each on 16 vCPUs (AMD EPYC, Intel Xeon).", "HSE06 single point, 4 runs (166 atoms): 390 to 720 s each on 16 vCPUs (AMD EPYC, Intel Xeon)."]}